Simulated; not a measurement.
{"formula": "Mg3MoN4", "space_group": "C2/m", "property": "electronic permittivity and Born charges", "method": {"name": "HSE06 perturbation theory, with the ions held, on the structure from r²SCAN", "program": "dft", "known_error": "In our tests of HSE06 on 19 crystals without moments, the electronic permittivity was typically 2% from the measured one, and at worst 35% too low."}, "notes": ["Those differ slightly, which adds to the error of any difference between the runs, and can by itself fail a check.", "The indices and the reflectance, at normal incidence, hold well below the gap and above the vibrations, and the polarisability is by Clausius and Mossotti's relation. A single permittivity is a mean over directions, and the single index and the reflectance follow from the mean electronic permittivity. The principal indices are listed lowest first, and the birefringence is their spread.", "Tensors have x along a and y in the plane of a and b, and a Born tensor is that of the atom at its site's listed position, with a row for each direction of the field. An element's sites are numbered in the structure's order.", "The structure's stability wasn't tested in HSE06.", "The remaining notes are on the crystal's structure and ground state.", "The gap in r²SCAN is typically 20 to 30% too narrow, by our tests."], "caution": "Some of these results are doubtful; see the notes after them.", "values": {"electronic_permittivity": 5.08, "refractive_index": 2.25, "principal_refractive_indices": [2.225, 2.227, 2.308], "birefringence": 0.084, "reflectance_below_the_gap": 0.148, "electronic_polarisability_Å3_per_formula_unit": 13.4, "electronic_permittivity_tensor": [[5.29, 0, -0.11], [0, 4.96, 0], [-0.11, 0, 4.99]], "born_charges_e": [{"site": "Mg1", "mean": 2.22, "tensor": [[2.57, 0, 0.46], [0, 2.67, 0], [0.46, 0, 1.43]]}, {"site": "Mg2", "mean": 2.07, "tensor": [[2.1, -0.54, -0.18], [-0.86, 1.73, 0.41], [-0.03, -0.32, 2.39]]}, {"site": "Mo", "mean": 3.99, "tensor": [[4.64, 0, -0.19], [0, 3.66, 0], [-0.46, 0, 3.68]]}, {"site": "N1", "mean": -2.64, "tensor": [[-4.75, 0, -0.01], [0, -1.84, 0], [0.02, 0, -1.34]]}, {"site": "N2", "mean": -2.42, "tensor": [[-2.19, 0, 0.7], [0, -1.28, 0], [0.51, 0, -3.79]]}, {"site": "N3", "mean": -2.65, "tensor": [[-2.23, -0.55, -0.3], [-0.22, -3.34, -1.11], [-0.24, -1.11, -2.38]]}]}, "structure": {"cell": {"a": 9.08, "b": 7.12, "c": 6.028, "beta": 90.48}, "sites": [["Mg", "4i", 0.1138, 0, 0.3238], ["Mg", "8j", 0.1175, 0.2678, 0.8317], ["Mo", "4i", 0.3316, 0, 0.6696], ["N", "4i", 0.1247, 0, 0.682], ["N", "4i", 0.3568, 0, 0.3663], ["N", "8j", 0.1234, 0.2755, 0.18]], "relaxed_in": "r²SCAN", "starting_structure": "a calculated one from the Materials Project"}, "ground_state": {"method": "r²SCAN", "program": "dft", "energy_above_hull_meV_per_atom": 30, "magnetic_order": "none"}, "notes_on_the_results": {"notes": ["The field's k-mesh was a little too coarse. So HSE06's response is corrected by two thirds of the change that r²SCAN shows from that mesh to a converged one, since HSE06's electronic permittivity changed by about that share in our tests. Uncorrected, the mean electronic permittivity is 5.03.", "The remaining notes are on the crystal's structure and ground state.", "The crystal lies 30 meV per atom above another structure of this formula, one from the Materials Project in space group Pmn2_1."]}, "run_times": {"this_property": ["HSE06 single point (16 atoms, 24 k-points): 10 s on 16 vCPUs (AMD EPYC).", "HSE06 DFPT permittivity and Born charges with their ground state (16 atoms, 24 k-points): 9.5 min on 16 vCPUs (AMD EPYC).", "r²SCAN DFPT permittivity and Born charges with their ground state (16 atoms, 24 k-points): 41 s on 16 vCPUs (AMD EPYC).", "r²SCAN DFPT permittivity and Born charges with their ground state (16 atoms, 90 k-points, further k-points of its own for the field's response): 16 s on 16 vCPUs (AMD EPYC).", "Together these used 2.8 vCPU-hours."]}}